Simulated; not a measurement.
{"formula": "B4C", "space_group": "Cm", "property": "an insulator's quasiparticle gap, as photoemission measures it", "method": {"name": "G₀W₀, starting from the crystal as relaxed in r²SCAN", "program": "dft", "settings": {"start": "HSE06"}, "as_run": ["G₀W₀ from HSE06, by the DFT code, on the structure that r²SCAN relaxed in the DFT code, with the screening's full dependence on frequency and without spin–orbit coupling or phonons."], "by_quantity": ["band gap, least direct gap: G₀W₀ from HSE06"], "in_general": "One step of many-body perturbation theory corrects a starting functional's band edges for screened exchange and correlation. Excitons, phonons and spin–orbit coupling, which usually lower absorption edges, are left out. Started from r²SCAN it averaged 0.1 eV above 24 simple solids' measured gaps, and started from HSE06 0.3, scattering by 0.2. From r²SCAN, shallow filled d levels left gaps too narrow, by 1.4 eV in CuCl and 0.5 in ZnO, probably partly because our basis is incomplete. The DFT code calculates the quasiparticle levels. Our own scripts extrapolate them in plane waves and k-points, interpolate the corrections onto the crystal's denser bands, and for heavy atoms may estimate spin–orbit coupling from its effect in r²SCAN.", "caveats": ["Real boron carbide has mostly B₁₁C icosahedra and C–B–C chains, and is rhombohedral because the C takes different places in different icosahedra. In this ordered monoclinic model it always takes the same."]}, "notes": ["G₀W₀ from HSE06, by the DFT code, on the structure that r²SCAN relaxed in the DFT code, with the screening's full dependence on frequency and without spin–orbit coupling or phonons."], "structure": {"cell": {"a": 8.753, "b": 5.594, "c": 5.045, "beta": 118.8}, "sites": [["B", "2a", 0, 0, 0], ["B", "2a", 0.1852, 0, 0.6568], ["B", "2a", 0.3834, 0, 0.6312], ["B", "2a", 0.6939, 0, 0.8083], ["B", "4b", 0.0249, 0.1625, 0.324], ["B", "4b", 0.1327, 0.2568, 0.1185], ["B", "4b", 0.2509, 0.2543, 0.5141], ["B", "4b", 0.3566, 0.161, 0.304], ["C", "2a", 0.1965, 0, 0.9944], ["C", "2a", 0.5729, 0, 0.9232], ["C", "2a", 0.8177, 0, 0.701]], "relaxed_in": "r²SCAN", "starting_structure": "a calculated one from the Materials Project"}, "values": {"band_gap_by_G₀W₀_from_HSE06_in_eV": 4.22, "least_direct_gap_by_G₀W₀_from_HSE06_in_eV": 4.56, "excess_of_the_least_direct_gap_over_the_band_gap_by_G₀W₀_from_HSE06_in_eV": 0.34}, "notes_on_the_results": {"notes": ["Band gap by G₀W₀: 4.22 eV, indirect, from the zone-boundary point k = (1, 0, 0) to the zone-boundary point k = (0, 0, 0.5). The least direct gap is 4.56 eV, at the zone-boundary point k = (1, 0, 0). Here k is in the reciprocal axes of the conventional cell.", "In HSE06, G₀W₀'s two edge states lie 3.80 eV apart. With bare exact exchange in place of HSE06's exchange and correlation they would lie 9.6 eV apart, so screening takes back 5.3 eV. The quasiparticles' weights Z are 0.82 at the top and 0.83 at the bottom.", "Convergence: 64 k-points, with the screening and the empty bands cut off at 100 eV, give an unconverged 4.09 eV. Extrapolating the mesh, from 32 and 64 points, changes that by 0.00 eV. Extrapolating the basis, by runs with harder PAW files and cutoffs of up to 400 eV on a coarser mesh, from r²SCAN, and by a remainder that is fitted to higher cutoffs in small cells, changes it by +0.14 eV. The numerical error is about ±0.05 eV, mostly from the basis."], "on_the_method": {"caveats": ["The numerical error is about ±0.05 eV, mostly from the basis."], "uncertainty_of_the_calculation": {"band gap": "0.05 eV"}}}, "run_times": {"this_calculation": ["G₀W₀@HSE06 quasiparticle energies with their ground state (15 atoms, 32 k-points, 270 bands, 100 eV screening cutoff): 10 min on 4 vCPUs (Intel Xeon).", "G₀W₀@HSE06 quasiparticle energies with their ground state (15 atoms, 4×4×4 k-mesh, 270 bands, 100 eV screening cutoff): 3.3 min on 16 vCPUs (AMD EPYC).", "G₀W₀@r²SCAN quasiparticle energies with their ground state, 3 runs (15 atoms, 4 k-points): from 10 s (270 bands, 100 eV screening cutoff) to 1.9 min (1,054 bands, 260 eV screening cutoff) on 4 vCPUs (Intel Xeon), summing to 2.5 min.", "G₀W₀@r²SCAN quasiparticle energies with their ground state (15 atoms, 4 k-points, 1,990 bands, 400 eV screening cutoff): 8.9 min on 16 vCPUs (Intel Xeon).", "Together these used 4.1 vCPU-hours."]}}